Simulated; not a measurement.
{"formula": "Mn2FeSe4", "space_group": "C2/m", "property": "plasma frequency and Fermi velocity", "method": {"name": "r²SCAN", "program": "The DFT code and BoltzTraP2 26.3.1", "known_error": "In our tests on 28 metals, its plasma frequencies missed the measured ones by 13% in the median and were mostly too high, most of all in the magnets Fe and FeSn, at 1.7 and 2.6 times the measured."}, "notes": ["BoltzTraP2 interpolated the bands from 1074 irreducible k-points. The sums over the Fermi surface are at 300 K, without spin–orbit coupling. The plasma frequency is Drude's, unscreened. All electrons are taken to have one mean free path λ, which isn't calculated. Correlations that make electrons heavier are left out.", "These are the figures of the magnetic order that is given, and can change much with that order.", "The remaining notes are on the crystal's structure and ground state.", "Without a U, r²SCAN can turn an insulating sulfide or selenide with moments into a metal, as r²SCAN did GaV₄S₈ in our tests, though most such metals had no gap in HSE06 either.", "r²SCAN can give a metal moments that are too large, or that the real one lacks, and can choose the wrong order."], "caution": "The crystal's structure or ground state is in some doubt; see the notes after the results.", "values": {"plasma_frequency_eV": 2.51, "rms_fermi_velocity_1e5_m_per_s": 4.07, "resistivity_times_mean_free_path_1e-16_ohm_m2": 34.0, "lowest_plasma_frequency_eV": 1.78, "highest_plasma_frequency_eV": 2.85, "resistivity_times_mean_free_path_along_best_axis_1e-16_ohm_m2": 26.7, "resistivity_times_mean_free_path_along_worst_axis_1e-16_ohm_m2": 62.8, "spin_polarisation_of_current_percent": 100}, "structure": {"cell": {"a": 13.262, "b": 3.683, "c": 6.431, "beta": 117.51}, "sites": [["Mn", "4i", 0.2625, 0, 0.2831], ["Fe", "2a", 0, 0, 0], ["Se", "4i", 0.1161, 0, 0.4424], ["Se", "4i", 0.3684, 0, 0.0273]], "relaxed_in": "r²SCAN", "starting_structure": "a calculated one from the Alexandria database"}, "ground_state": {"method": "r²SCAN", "program": "dft", "energy_above_hull_meV_per_atom": 36, "magnetic_order": "ferrimagnetic"}, "notes_on_the_results": {"notes": ["The plasma frequency is 2.85 eV at 27° from the normal to the ab plane, 2.75 along b and 1.78 at 7° from [10−1], with a root mean square of 2.51.", "The resistivity times λ is 26.7 × 10⁻¹⁶ Ω m² along b, 28.7 at 27° from the normal to the ab plane and 62.8 at 7° from [10−1], with a harmonic mean of 34.0.", "The mean plasma frequency is 2.51 eV for the majority spin and 0.01 eV for the minority spin, which add in squares. In these sums the two spins have 0.29 and 0.00 states per eV and atom. With one relaxation time, the current's spin polarisation is 100%, in favour of the majority spin.", "The remaining notes are on the crystal's structure and ground state.", "The crystal lies 36 meV per atom above another structure of this formula, one from our own calculations in space group Fd-3m."]}, "run_times": {"this_property": ["r²SCAN single point with band energies, 6 runs (7 atoms, 648 k-points, spin-polarised): from 16 s (bands at 320 k-points) to 64 s (bands at 537 k-points) on 16 vCPUs, summing to 4.2 min.", "BoltzTraP2, band interpolation and Boltzmann transport, 3 runs (7 atoms, 8 bands): from 4 s (146 irreducible k-points) to 7 s (1,074 irreducible k-points) on 4 vCPUs (Intel Xeon), summing to 16 s.", "Together these used 67 vCPU-minutes."]}}